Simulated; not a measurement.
{"formula": "Au3Ga2Sn", "space_group": "Pmma", "property": "optical response and colour of a metal", "method": {"name": "r²SCAN", "program": "dft", "known_error": "In our tests on 21 metals, its reflectance near 633 nm missed the measured one by 4 percentage points in the median, but by 19 to 28 in copper, TiN and AuAl₂, and in an earlier test by 38 in VN."}, "notes": ["The spectrum is that of independent particles, without local fields or spin–orbit coupling. The free electrons' damping isn't calculated, but taken as 0.1 eV. The transitions between bands are smeared by 0.1 eV, and their lifetimes, which would smooth peaks and dips, are left out.", "A reflectance is a flat surface's at normal incidence, and the colour is that of its mirror reflection in daylight. They and ε are means over polarisations. The film is free-standing and has that mean ε, and the sunlight is AM1.5G. The sphere is far smaller than the wavelength, and a value for a range is a mean over photon energy.", "r²SCAN puts the filled d bands of Au too high, so any transitions from them begin too low, in a true metal by some tenths of an eV.", "The lowest plasmon is taken as the first energy at which ε₁ rises through zero with an ε₂ under 2, or under 5 if that zero is sharp. The strongest peak of energy loss can lie far higher. Over 8 eV ε₁ often grazes zero, so the plasmon can be many eV wide, and another zero could have counted. Its energy hasn't been tested against measurement."], "values": {"unscreened_plasma_energy_of_free_electrons_eV": 6.02, "least_unscreened_plasma_energy_over_polarisations_eV": 4.74, "polarisation_of_plasmon_and_onset": "along b", "lowest_plasmon_eV": 12.3, "interband_onset_eV": null, "reflectance_percent": {"450 nm": 69, "550 nm": 70, "633 nm": 68, "650 nm": 69}, "permittivity_at_633_nm": {"ε1": -13, "ε2": 22}, "interband_ε2": {"0.5 eV": 105, "0.75 eV": 74, "1 eV": 46, "1.25 eV": 37, "1.5 eV": 27, "2 eV": 22, "3 eV": 10, "5 eV": 4.6}, "plasmonic_quality_−ε1/ε2_at_633_nm": 0.6, "colour_CIELAB": {"L*": 87, "a*": -1, "b*": 1, "C*": 1}, "sunlight_absorbed_by_an_opaque_piece_percent": 25, "daylight_through_a_10_nm_film_percent": 19, "width_of_hyperbolic_range_eV": 0.0, "absorption_of_a_small_sphere_in_water_um2_per_um3": {"400 to 700 nm": 13, "700 to 1350 nm": 3.0}, "mean_interband_ε2_from_800_to_2500_nm": 54}, "structure": {"cell": {"a": 5.606, "b": 4.236, "c": 10.34}, "sites": [["Au", "2a", 0, 0, 0], ["Au", "4j", 0.002, 0.5, 0.2962], ["Ga", "2e", 0.25, 0, 0.2264], ["Ga", "2f", 0.25, 0.5, 0.9229], ["Sn", "2e", 0.25, 0, 0.5749]], "relaxed_in": "r²SCAN", "starting_structure": "a calculated one from the Alexandria database"}, "ground_state": {"method": "r²SCAN", "program": "dft", "energy_above_hull_meV_per_atom": 77, "magnetic_order": "none"}, "notes_on_the_results": {"notes": ["The free electrons' plasma energy is 6.02 eV (6.0 along a, 7.1 along b and 4.7 along c). The plasmon is given for light polarised along b, where the crystal conducts best. With the transitions between bands, the lowest plasmon lies at 12.30 eV, where that polarisation's ε₁ rises through zero and ε₂, with the free electrons' part, is 1.2.", "For light polarised along b, the ε₂ of the transitions between bands is already over 1 at 0.3 eV, the lowest energy that is looked at, so no onset is given. A clear window, in which it stays under 1 just above the plasmon, is looked for only where the plasmon lies under 5 eV.", "At 633 nm, by axis, ε is −7.2 + 19i along a, −18 + 19i along b and −15 + 28i along c. Depending on the polarisation, it reflects 61% along a, 74% along b and 70% along c, a contrast of 12 points by the unrounded values.", "The absorption of a small sphere of it in water has no strong, clear peak between 0.5 and 5 eV, but rises to 115 μm² per μm³ by 5 eV. The sphere's plasmon needs ε₁ near −3.5 and a small ε₂."]}, "run_times": {"this_property": ["r²SCAN single point with independent-particle optics (12 atoms, 252 k-points, 126-point k-mesh for the optics, 171 bands, k·p interpolation between the k-points): 3.0 min on 4 vCPUs (Intel Xeon)."]}}